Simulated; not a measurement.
{"formula": "MgGa4Al4", "space_group": "I4/mmm", "property": "Bader charges", "method": {"name": "r²SCAN, with Bader's analysis of the density", "program": "our DFT code", "known_error": "In our tests on over 100 crystals, our DFT code's and VASP's mean charges of an element differed by 0.01 e in the median, and by about 0.3 e at most, in perchlorates, where our DFT code's match a calculation with all the electrons."}, "notes": ["A Bader charge is not an oxidation state: in a salt it's usually smaller, and in an alloy it also counts how the atoms share the space.", "Our own script averages the atoms' charges, and gives any maximum of the density on a bond between two like atoms of a non-metal or metalloid to those atoms.", "Electrons between the atoms, as in an electride, count as an atom's unless the density has a maximum there."], "values": {"mean_charges_e": {"Mg": 1.56, "Ga": -0.59, "Al": 0.2}, "mean_basin_volumes_Å3": {"Mg": 6.0, "Ga": 20.1, "Al": 16.7}}, "structure": {"cell": {"a": 8.445, "c": 4.303}, "sites": [["Mg", "2a", 0, 0, 0], ["Ga", "8i", 0.3313, 0, 0], ["Al", "8h", 0.3306, 0.3306, 0]], "relaxed_in": "r²SCAN", "starting_structure": "a calculated one from the Alexandria database"}, "ground_state": {"method": "r²SCAN", "program": "our DFT code", "energy_above_hull_meV_per_atom": 116, "magnetic_order": "none"}, "run_times": {"this_property": ["Our DFT code, r²SCAN single point with Bader charges (9 atoms, 648 k-points): 19 s on 4 vCPUs (Intel Xeon)."]}}